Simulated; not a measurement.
{"formula": "CaAu2Si", "space_group": "Cmcm", "property": "Mössbauer parameters", "of": {"nucleus": "197Au"}, "method": {"name": "r²SCAN", "program": "dft", "known_error": "Those of linear gold(I) were 11 to 38% too small, and those of square-planar gold(III) up to 1.9 mm/s off, most of all where the measured one is near zero."}, "notes": ["Spin–orbit coupling is left out, which can move the gradients at and beside Au. In our tests it moved some heavy elements' by next to nothing, and Bi's in Bi₂Se₃ by over half.", "The line was fitted to shifts from −1.47 to +2.45 mm/s, so one outside that range may be further off."], "caution": "Some of these results are doubtful; see the notes after them.", "structure": {"cell": {"a": 4.203, "b": 18.341, "c": 4.327}, "sites": [["Ca", "4c", 0, 0.1052, 0.25], ["Au", "4c", 0, 0.4546, 0.25], ["Au", "4c", 0, 0.7487, 0.25], ["Si", "4c", 0, 0.3246, 0.25]], "relaxed_in": "r²SCAN", "starting_structure": "a calculated one from the Alexandria database"}, "values": {"sites": {"Au1": {"isomer_shift_mm_per_s": null, "quadrupole_splitting_mm_per_s": 3.78, "Vzz_1e21_V_per_m2": 33.8, "asymmetry": 0.59, "Vzz_axis": "along a"}, "Au2": {"isomer_shift_mm_per_s": null, "quadrupole_splitting_mm_per_s": -0.13, "Vzz_1e21_V_per_m2": -1.11, "asymmetry": 0.69, "Vzz_axis": "along b"}}}, "ground_state": {"method": "r²SCAN", "program": "dft", "energy_above_hull_meV_per_atom": 38, "magnetic_order": "none"}, "notes_on_the_results": {"notes": ["The parameters are for atoms at rest. Velocities are for the γ ray of 77.3 keV. The splitting has the sign of eQVzz, for the ground level's tabulated quadrupole moment Q of +547 mb (Stone, IAEA, INDC(NDS)-0833, 2021). A site's number counts its element's sites in the structure's order.", "At Au1 the isomer shift comes out as +4.98 mm/s.", "At Au2 the isomer shift comes out as +2.85 mm/s.", "At Au2, a coarser mesh of k-points changes the quadrupole splitting by 0.02 mm/s.", "By Löwdin's projections in the DFT code, Au1's d orbitals hold 9.66 electrons, and dxy + dx²−y² − (dxz + dyz)/2 − dz² is −0.06, with z along the axis of Vzz; Au2's d orbitals hold 9.58 electrons, and dxy + dx²−y² − (dxz + dyz)/2 − dz² is +0.01, with z along the axis of Vzz. These counts move charge from anions to cations, so they compare only between sites with like neighbours, and to about 0.03 electron. A positive imbalance makes Vzz more positive, but uneven p orbitals, which aren't counted, often outweigh it.", "The isomer shift is against a source in Pt, from the density at the nucleus by a straight line that is fitted to the measured shifts of 12 sites. It misses those by nearly a fifth of their range, so the shift isn't given as a value."]}, "run_times": {"this_property": ["r²SCAN single point with electric field gradients (8 atoms, 2,560 k-points): 2.8 min on 4 vCPUs (Intel Xeon).", "r²SCAN single point with electric field gradients on a coarser k-mesh as a check (8 atoms, 1,200 k-points): 2.0 min on 4 vCPUs (Intel Xeon).", "r²SCAN single point (8 atoms, 540 k-points): 27 s on 4 vCPUs (AMD EPYC).", "Together these used 21 vCPU-minutes."]}}